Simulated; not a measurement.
{"series": "Gases splitting across Si–H in hydrogenated amorphous silicon carbonitride (SiCN:H) with 21% H", "what_changes": "the gas", "about": "These values are gathered from the members' own records, and the series may have further members that aren't given here. A pair of members is compared in the methods that have both. The methods disagree on it if two put it in opposite orders, each by more than any stated margin, and it's otherwise too close to tell if one is within that margin. Signs are counted likewise. A percentage is null where the mean size is within the margin. Agreement between methods doesn't show that they're right.", "quantities": [{"quantity": "the lowest top over the free gas, in eV", "methods_and_checks": ["Plane-wave PAW DFT in VASP 6.6.1, at Γ, in periodic amorphous cells with no surface, which a learned potential quenched or annealed and DFT relaxed. The learned potential PET-MAD searched the bonds, and r²SCAN+rVV10 repeated a few. The other methods are single points at its structures. A molecule H–Y splits across a bond M–X, to give M–Y and X–H. It reacts, with no second one to help it, and energies have no zero-point term. A top is a path's highest saddle, and its barrier counts from the lowest minimum found before it, inside the film. A lowest value is among the few bonds that DFT repeated, and a typical one is a mean over about three near the potential's median. Energies over the free gas include the strain of making room in a cell of fixed volume, which a surface would spare, and which can outweigh the bonds' own energies in a dense film or for a large molecule. At a metal, Y usually ends among several cations, of which M is only one and needn't be the nearest, so a film's different bonds can give much the same products. In a silicate X may have no second Si, so that the reaction there cuts no bridge between two Si. These reactions missed our thin check against measurements: the lowest energies of reaction were about 1.1 eV (530%) too low, the measured ones lay between our lowest and typical ones, and one of three orders was wrong. In small molecules all four functionals put such tops about 0.2 eV (15%) under CCSD(T)'s, so their agreement doesn't bound the error. A typical value is also unsure by about 0.2 eV (11 to 27%), from the choice of bonds. In films with a metal, a harder search moved values by up to 0.4 eV (about half their size), and a large molecule's typical ones by far more."], "members": [{"member": "H₂", "r²SCAN+rVV10": 2.16, "r²SCAN": 2.28, "rev-vdW-DF2": 2.11, "PBE0-D3(BJ)": 2.11}, {"member": "NH₃", "r²SCAN+rVV10": 0.5, "r²SCAN": 0.77, "rev-vdW-DF2": 0.6, "PBE0-D3(BJ)": 0.47}, {"member": "H₂O", "r²SCAN+rVV10": 0.75, "r²SCAN": 0.98, "rev-vdW-DF2": 0.8, "PBE0-D3(BJ)": 0.87}, {"member": "HF", "note": "The path's stretches weren't all joined by saddles' own descents, so it may have a further hump.", "r²SCAN+rVV10": 0.26, "r²SCAN": 0.42, "rev-vdW-DF2": 0.34, "PBE0-D3(BJ)": 0.42}, {"member": "HCl", "note": "None is given, as at a bond that DFT didn't try or didn't finish the potential puts the path 0.4 eV or more under DFT's lowest."}, {"member": "HBr", "note": "Of the 7 bonds studied, the molecule splits at another bond first at 1. By the potential, the molecule splits at another bond first at 5 of 30 random bonds, so it may have easier ways to react.", "r²SCAN+rVV10": 0.03, "r²SCAN": 0.45, "rev-vdW-DF2": -0.1, "PBE0-D3(BJ)": 0.09}], "agreement": {"margin": 0.1, "all methods": {"on_each_member's_sign": {"agree": 4, "disagree": 0, "too_close_to_tell": 1}, "on_each_pair's_order": {"agree": 8, "disagree": 0, "too_close_to_tell": 2}}, "r²SCAN against r²SCAN+rVV10": {"on_each_member's_sign": {"agree": 4, "disagree": 0, "too_close_to_tell": 1}, "on_each_pair's_order": {"agree": 9, "disagree": 0, "too_close_to_tell": 1}, "mean_difference": 0.24, "mean_absolute_difference_as_percent_of_the_mean_size": 32.4, "mean_absolute_difference_in_changes_between_members_as_percent_of_their_mean_size": 14.9}, "rev-vdW-DF2 against r²SCAN+rVV10": {"on_each_member's_sign": {"agree": 4, "disagree": 0, "too_close_to_tell": 1}, "on_each_pair's_order": {"agree": 10, "disagree": 0}, "mean_difference": 0.01, "mean_absolute_difference_as_percent_of_the_mean_size": 11.1, "mean_absolute_difference_in_changes_between_members_as_percent_of_their_mean_size": 12.4}, "PBE0-D3(BJ) against r²SCAN+rVV10": {"on_each_member's_sign": {"agree": 4, "disagree": 0, "too_close_to_tell": 1}, "on_each_pair's_order": {"agree": 9, "disagree": 0, "too_close_to_tell": 1}, "mean_difference": 0.052, "mean_absolute_difference_as_percent_of_the_mean_size": 11.4, "mean_absolute_difference_in_changes_between_members_as_percent_of_their_mean_size": 12.0}}}, {"quantity": "the barrier at the bond with the lowest top, in eV", "methods_and_checks": ["Plane-wave PAW DFT in VASP 6.6.1, at Γ, in periodic amorphous cells with no surface, which a learned potential quenched or annealed and DFT relaxed. The learned potential PET-MAD searched the bonds, and r²SCAN+rVV10 repeated a few. The other methods are single points at its structures. A molecule H–Y splits across a bond M–X, to give M–Y and X–H. It reacts, with no second one to help it, and energies have no zero-point term. A top is a path's highest saddle, and its barrier counts from the lowest minimum found before it, inside the film. A lowest value is among the few bonds that DFT repeated, and a typical one is a mean over about three near the potential's median. Energies over the free gas include the strain of making room in a cell of fixed volume, which a surface would spare, and which can outweigh the bonds' own energies in a dense film or for a large molecule. At a metal, Y usually ends among several cations, of which M is only one and needn't be the nearest, so a film's different bonds can give much the same products. In a silicate X may have no second Si, so that the reaction there cuts no bridge between two Si. These reactions missed our thin check against measurements: the lowest energies of reaction were about 1.1 eV (530%) too low, the measured ones lay between our lowest and typical ones, and one of three orders was wrong. In small molecules all four functionals put such tops about 0.2 eV (15%) under CCSD(T)'s, so their agreement doesn't bound the error. A typical value is also unsure by about 0.2 eV (11 to 27%), from the choice of bonds. In films with a metal, a harder search moved values by up to 0.4 eV (about half their size), and a large molecule's typical ones by far more."], "members": [{"member": "H₂", "r²SCAN+rVV10": 2.3, "r²SCAN": 2.32, "rev-vdW-DF2": 2.29, "PBE0-D3(BJ)": 2.28}, {"member": "NH₃", "r²SCAN+rVV10": 1.02, "r²SCAN": 1.02, "rev-vdW-DF2": 1.05, "PBE0-D3(BJ)": 1.01}, {"member": "H₂O", "r²SCAN+rVV10": 1.45, "r²SCAN": 1.47, "rev-vdW-DF2": 1.45, "PBE0-D3(BJ)": 1.53}, {"member": "HF", "note": "The path's stretches weren't all joined by saddles' own descents, so it may have a further hump.", "r²SCAN+rVV10": 0.76, "r²SCAN": 0.75, "rev-vdW-DF2": 0.75, "PBE0-D3(BJ)": 0.82}, {"member": "HCl", "note": "None is given, as at a bond that DFT didn't try or didn't finish the potential puts the path 0.4 eV or more under DFT's lowest."}, {"member": "HBr", "note": "Of the 7 bonds studied, the molecule splits at another bond first at 1. By the potential, the molecule splits at another bond first at 5 of 30 random bonds, so it may have easier ways to react.", "r²SCAN+rVV10": 0.56, "r²SCAN": 0.61, "rev-vdW-DF2": 0.44, "PBE0-D3(BJ)": 0.72}], "agreement": {"margin": 0.1, "all methods": {"on_each_member's_sign": {"agree": 5, "disagree": 0}, "on_each_pair's_order": {"agree": 9, "disagree": 0, "too_close_to_tell": 1}}, "r²SCAN against r²SCAN+rVV10": {"on_each_member's_sign": {"agree": 5, "disagree": 0}, "on_each_pair's_order": {"agree": 10, "disagree": 0}, "mean_difference": 0.016, "mean_absolute_difference_as_percent_of_the_mean_size": 1.6, "mean_absolute_difference_in_changes_between_members_as_percent_of_their_mean_size": 3.4}, "rev-vdW-DF2 against r²SCAN+rVV10": {"on_each_member's_sign": {"agree": 5, "disagree": 0}, "on_each_pair's_order": {"agree": 10, "disagree": 0}, "mean_difference": -0.022, "mean_absolute_difference_as_percent_of_the_mean_size": 2.8, "mean_absolute_difference_in_changes_between_members_as_percent_of_their_mean_size": 7.4}, "PBE0-D3(BJ) against r²SCAN+rVV10": {"on_each_member's_sign": {"agree": 5, "disagree": 0}, "on_each_pair's_order": {"agree": 9, "disagree": 0, "too_close_to_tell": 1}, "mean_difference": 0.054, "mean_absolute_difference_as_percent_of_the_mean_size": 5.4, "mean_absolute_difference_in_changes_between_members_as_percent_of_their_mean_size": 10.8}}}, {"quantity": "the lowest energy of reaction, in eV", "methods_and_checks": ["Plane-wave PAW DFT in VASP 6.6.1, at Γ, in periodic amorphous cells with no surface, which a learned potential quenched or annealed and DFT relaxed. The learned potential PET-MAD searched the bonds, and r²SCAN+rVV10 repeated a few. The other methods are single points at its structures. A molecule H–Y splits across a bond M–X, to give M–Y and X–H. It reacts, with no second one to help it, and energies have no zero-point term. A top is a path's highest saddle, and its barrier counts from the lowest minimum found before it, inside the film. A lowest value is among the few bonds that DFT repeated, and a typical one is a mean over about three near the potential's median. Energies over the free gas include the strain of making room in a cell of fixed volume, which a surface would spare, and which can outweigh the bonds' own energies in a dense film or for a large molecule. At a metal, Y usually ends among several cations, of which M is only one and needn't be the nearest, so a film's different bonds can give much the same products. In a silicate X may have no second Si, so that the reaction there cuts no bridge between two Si. These reactions missed our thin check against measurements: the lowest energies of reaction were about 1.1 eV (530%) too low, the measured ones lay between our lowest and typical ones, and one of three orders was wrong. In small molecules all four functionals put such tops about 0.2 eV (15%) under CCSD(T)'s, so their agreement doesn't bound the error. A typical value is also unsure by about 0.2 eV (11 to 27%), from the choice of bonds. In films with a metal, a harder search moved values by up to 0.4 eV (about half their size), and a large molecule's typical ones by far more."], "members": [{"member": "H₂", "note": "This is an exchange, so its energy is only that of the film's ending in another form.", "r²SCAN+rVV10": 0.0, "r²SCAN": 0.0, "rev-vdW-DF2": 0.0, "PBE0-D3(BJ)": 0.0}, {"member": "NH₃", "r²SCAN+rVV10": -0.87, "r²SCAN": -0.71, "rev-vdW-DF2": -0.82, "PBE0-D3(BJ)": -0.8}, {"member": "H₂O", "r²SCAN+rVV10": -1.37, "r²SCAN": -1.26, "rev-vdW-DF2": -1.28, "PBE0-D3(BJ)": -1.21}, {"member": "HF", "r²SCAN+rVV10": -1.64, "r²SCAN": -1.6, "rev-vdW-DF2": -1.5, "PBE0-D3(BJ)": -1.45}, {"member": "HCl", "r²SCAN+rVV10": -1.2, "r²SCAN": -1.0, "rev-vdW-DF2": -1.15, "PBE0-D3(BJ)": -1.18}, {"member": "HBr", "r²SCAN+rVV10": -1.18, "r²SCAN": -0.91, "rev-vdW-DF2": -1.14, "PBE0-D3(BJ)": -1.25}], "agreement": {"margin": 0.1, "all methods": {"on_each_member's_sign": {"agree": 5, "disagree": 0, "too_close_to_tell": 1}, "on_each_pair's_order": {"agree": 12, "disagree": 0, "too_close_to_tell": 3}}, "r²SCAN against r²SCAN+rVV10": {"on_each_member's_sign": {"agree": 5, "disagree": 0, "too_close_to_tell": 1}, "on_each_pair's_order": {"agree": 14, "disagree": 0, "too_close_to_tell": 1}, "mean_difference": 0.13, "mean_absolute_difference_as_percent_of_the_mean_size": 12.5, "mean_absolute_difference_in_changes_between_members_as_percent_of_their_mean_size": 19.3}, "rev-vdW-DF2 against r²SCAN+rVV10": {"on_each_member's_sign": {"agree": 5, "disagree": 0, "too_close_to_tell": 1}, "on_each_pair's_order": {"agree": 14, "disagree": 0, "too_close_to_tell": 1}, "mean_difference": 0.0617, "mean_absolute_difference_as_percent_of_the_mean_size": 5.9, "mean_absolute_difference_in_changes_between_members_as_percent_of_their_mean_size": 8.7}, "PBE0-D3(BJ) against r²SCAN+rVV10": {"on_each_member's_sign": {"agree": 5, "disagree": 0, "too_close_to_tell": 1}, "on_each_pair's_order": {"agree": 12, "disagree": 0, "too_close_to_tell": 3}, "mean_difference": 0.0617, "mean_absolute_difference_as_percent_of_the_mean_size": 8.1, "mean_absolute_difference_in_changes_between_members_as_percent_of_their_mean_size": 18.8}}}, {"quantity": "a typical top over the free gas, in eV", "methods_and_checks": ["Plane-wave PAW DFT in VASP 6.6.1, at Γ, in periodic amorphous cells with no surface, which a learned potential quenched or annealed and DFT relaxed. The learned potential PET-MAD searched the bonds, and r²SCAN+rVV10 repeated a few. The other methods are single points at its structures. A molecule H–Y splits across a bond M–X, to give M–Y and X–H. It reacts, with no second one to help it, and energies have no zero-point term. A top is a path's highest saddle, and its barrier counts from the lowest minimum found before it, inside the film. A lowest value is among the few bonds that DFT repeated, and a typical one is a mean over about three near the potential's median. Energies over the free gas include the strain of making room in a cell of fixed volume, which a surface would spare, and which can outweigh the bonds' own energies in a dense film or for a large molecule. At a metal, Y usually ends among several cations, of which M is only one and needn't be the nearest, so a film's different bonds can give much the same products. In a silicate X may have no second Si, so that the reaction there cuts no bridge between two Si. These reactions missed our thin check against measurements: the lowest energies of reaction were about 1.1 eV (530%) too low, the measured ones lay between our lowest and typical ones, and one of three orders was wrong. In small molecules all four functionals put such tops about 0.2 eV (15%) under CCSD(T)'s, so their agreement doesn't bound the error. A typical value is also unsure by about 0.2 eV (11 to 27%), from the choice of bonds. In films with a metal, a harder search moved values by up to 0.4 eV (about half their size), and a large molecule's typical ones by far more."], "members": [{"member": "H₂", "note": "It's over 3 bonds.", "r²SCAN+rVV10": 2.49, "r²SCAN": 2.6, "rev-vdW-DF2": 2.49, "PBE0-D3(BJ)": 2.49}, {"member": "NH₃", "note": "It's over 3 bonds. A doubt at one of them: The path's stretches weren't all joined by saddles' own descents, so it may have a further hump.", "r²SCAN+rVV10": 1.91, "r²SCAN": 2.23, "rev-vdW-DF2": 1.9, "PBE0-D3(BJ)": 1.85}, {"member": "H₂O", "note": "It's over 3 bonds. The potential found a path of this reaction's own at only 19 of 30 random bonds.", "r²SCAN+rVV10": 1.4, "r²SCAN": 1.64, "rev-vdW-DF2": 1.46, "PBE0-D3(BJ)": 1.52}, {"member": "HF", "note": "It's over 3 bonds.", "r²SCAN+rVV10": 1.04, "r²SCAN": 1.2, "rev-vdW-DF2": 1.0, "PBE0-D3(BJ)": 1.23}, {"member": "HCl", "note": "It's over 3 bonds. The potential found a path of this reaction's own at only 13 of 30 random bonds.", "r²SCAN+rVV10": 1.13, "r²SCAN": 1.48, "rev-vdW-DF2": 1.01, "PBE0-D3(BJ)": 1.14}, {"member": "HBr", "note": "It's over 3 bonds. The potential found a path of this reaction's own at only 12 of 30 random bonds.", "r²SCAN+rVV10": 1.27, "r²SCAN": 1.66, "rev-vdW-DF2": 1.18, "PBE0-D3(BJ)": 1.16}], "agreement": {"margin": 0.1, "all methods": {"on_each_member's_sign": {"agree": 6, "disagree": 0}, "on_each_pair's_order": {"agree": 11, "disagree": 0, "too_close_to_tell": 4}}, "r²SCAN against r²SCAN+rVV10": {"on_each_member's_sign": {"agree": 6, "disagree": 0}, "on_each_pair's_order": {"agree": 13, "disagree": 0, "too_close_to_tell": 2}, "mean_difference": 0.262, "mean_absolute_difference_as_percent_of_the_mean_size": 17.0, "mean_absolute_difference_in_changes_between_members_as_percent_of_their_mean_size": 21.1}, "rev-vdW-DF2 against r²SCAN+rVV10": {"on_each_member's_sign": {"agree": 6, "disagree": 0}, "on_each_pair's_order": {"agree": 14, "disagree": 0, "too_close_to_tell": 1}, "mean_difference": -0.0333, "mean_absolute_difference_as_percent_of_the_mean_size": 3.5, "mean_absolute_difference_in_changes_between_members_as_percent_of_their_mean_size": 12.3}, "PBE0-D3(BJ) against r²SCAN+rVV10": {"on_each_member's_sign": {"agree": 6, "disagree": 0}, "on_each_pair's_order": {"agree": 12, "disagree": 0, "too_close_to_tell": 3}, "mean_difference": 0.025, "mean_absolute_difference_as_percent_of_the_mean_size": 5.3, "mean_absolute_difference_in_changes_between_members_as_percent_of_their_mean_size": 21.1}}}, {"quantity": "a typical barrier, in eV", "methods_and_checks": ["Plane-wave PAW DFT in VASP 6.6.1, at Γ, in periodic amorphous cells with no surface, which a learned potential quenched or annealed and DFT relaxed. The learned potential PET-MAD searched the bonds, and r²SCAN+rVV10 repeated a few. The other methods are single points at its structures. A molecule H–Y splits across a bond M–X, to give M–Y and X–H. It reacts, with no second one to help it, and energies have no zero-point term. A top is a path's highest saddle, and its barrier counts from the lowest minimum found before it, inside the film. A lowest value is among the few bonds that DFT repeated, and a typical one is a mean over about three near the potential's median. Energies over the free gas include the strain of making room in a cell of fixed volume, which a surface would spare, and which can outweigh the bonds' own energies in a dense film or for a large molecule. At a metal, Y usually ends among several cations, of which M is only one and needn't be the nearest, so a film's different bonds can give much the same products. In a silicate X may have no second Si, so that the reaction there cuts no bridge between two Si. These reactions missed our thin check against measurements: the lowest energies of reaction were about 1.1 eV (530%) too low, the measured ones lay between our lowest and typical ones, and one of three orders was wrong. In small molecules all four functionals put such tops about 0.2 eV (15%) under CCSD(T)'s, so their agreement doesn't bound the error. A typical value is also unsure by about 0.2 eV (11 to 27%), from the choice of bonds. In films with a metal, a harder search moved values by up to 0.4 eV (about half their size), and a large molecule's typical ones by far more."], "members": [{"member": "H₂", "note": "It's over 3 bonds.", "r²SCAN+rVV10": 2.46, "r²SCAN": 2.47, "rev-vdW-DF2": 2.44, "PBE0-D3(BJ)": 2.51}, {"member": "NH₃", "note": "It's over 3 bonds. A doubt at one of them: The path's stretches weren't all joined by saddles' own descents, so it may have a further hump.", "r²SCAN+rVV10": 1.88, "r²SCAN": 1.92, "rev-vdW-DF2": 1.75, "PBE0-D3(BJ)": 1.9}, {"member": "H₂O", "note": "It's over 3 bonds. The potential found a path of this reaction's own at only 19 of 30 random bonds.", "r²SCAN+rVV10": 1.83, "r²SCAN": 1.86, "rev-vdW-DF2": 1.77, "PBE0-D3(BJ)": 1.94}, {"member": "HF", "note": "It's over 3 bonds.", "r²SCAN+rVV10": 1.75, "r²SCAN": 1.75, "rev-vdW-DF2": 1.66, "PBE0-D3(BJ)": 1.86}, {"member": "HCl", "note": "It's over 3 bonds. The potential found a path of this reaction's own at only 13 of 30 random bonds.", "r²SCAN+rVV10": 0.86, "r²SCAN": 0.87, "rev-vdW-DF2": 0.77, "PBE0-D3(BJ)": 0.93}, {"member": "HBr", "note": "It's over 3 bonds. The potential found a path of this reaction's own at only 12 of 30 random bonds.", "r²SCAN+rVV10": 0.65, "r²SCAN": 0.66, "rev-vdW-DF2": 0.6, "PBE0-D3(BJ)": 0.73}], "agreement": {"margin": 0.1, "all methods": {"on_each_member's_sign": {"agree": 6, "disagree": 0}, "on_each_pair's_order": {"agree": 12, "disagree": 0, "too_close_to_tell": 3}}, "r²SCAN against r²SCAN+rVV10": {"on_each_member's_sign": {"agree": 6, "disagree": 0}, "on_each_pair's_order": {"agree": 13, "disagree": 0, "too_close_to_tell": 2}, "mean_difference": 0.0167, "mean_absolute_difference_as_percent_of_the_mean_size": 1.1, "mean_absolute_difference_in_changes_between_members_as_percent_of_their_mean_size": 2.1}, "rev-vdW-DF2 against r²SCAN+rVV10": {"on_each_member's_sign": {"agree": 6, "disagree": 0}, "on_each_pair's_order": {"agree": 12, "disagree": 0, "too_close_to_tell": 3}, "mean_difference": -0.0733, "mean_absolute_difference_as_percent_of_the_mean_size": 4.7, "mean_absolute_difference_in_changes_between_members_as_percent_of_their_mean_size": 5.7}, "PBE0-D3(BJ) against r²SCAN+rVV10": {"on_each_member's_sign": {"agree": 6, "disagree": 0}, "on_each_pair's_order": {"agree": 12, "disagree": 0, "too_close_to_tell": 3}, "mean_difference": 0.0733, "mean_absolute_difference_as_percent_of_the_mean_size": 4.7, "mean_absolute_difference_in_changes_between_members_as_percent_of_their_mean_size": 5.3}}}, {"quantity": "a typical energy of reaction, in eV", "methods_and_checks": ["Plane-wave PAW DFT in VASP 6.6.1, at Γ, in periodic amorphous cells with no surface, which a learned potential quenched or annealed and DFT relaxed. The learned potential PET-MAD searched the bonds, and r²SCAN+rVV10 repeated a few. The other methods are single points at its structures. A molecule H–Y splits across a bond M–X, to give M–Y and X–H. It reacts, with no second one to help it, and energies have no zero-point term. A top is a path's highest saddle, and its barrier counts from the lowest minimum found before it, inside the film. A lowest value is among the few bonds that DFT repeated, and a typical one is a mean over about three near the potential's median. Energies over the free gas include the strain of making room in a cell of fixed volume, which a surface would spare, and which can outweigh the bonds' own energies in a dense film or for a large molecule. At a metal, Y usually ends among several cations, of which M is only one and needn't be the nearest, so a film's different bonds can give much the same products. In a silicate X may have no second Si, so that the reaction there cuts no bridge between two Si. These reactions missed our thin check against measurements: the lowest energies of reaction were about 1.1 eV (530%) too low, the measured ones lay between our lowest and typical ones, and one of three orders was wrong. In small molecules all four functionals put such tops about 0.2 eV (15%) under CCSD(T)'s, so their agreement doesn't bound the error. A typical value is also unsure by about 0.2 eV (11 to 27%), from the choice of bonds. In films with a metal, a harder search moved values by up to 0.4 eV (about half their size), and a large molecule's typical ones by far more."], "members": [{"member": "H₂", "note": "It's over 3 bonds. This is an exchange, so its energy is only that of the film's ending in another form.", "r²SCAN+rVV10": 0.0, "r²SCAN": 0.0, "rev-vdW-DF2": 0.0, "PBE0-D3(BJ)": 0.0}, {"member": "NH₃", "note": "It's over 3 bonds.", "r²SCAN+rVV10": -0.01, "r²SCAN": 0.17, "rev-vdW-DF2": 0.04, "PBE0-D3(BJ)": 0.0}, {"member": "H₂O", "note": "It's over 3 bonds. The potential found a path of this reaction's own at only 19 of 30 random bonds.", "r²SCAN+rVV10": -0.89, "r²SCAN": -0.77, "rev-vdW-DF2": -0.78, "PBE0-D3(BJ)": -0.74}, {"member": "HF", "note": "It's over 3 bonds.", "r²SCAN+rVV10": -1.53, "r²SCAN": -1.48, "rev-vdW-DF2": -1.41, "PBE0-D3(BJ)": -1.31}, {"member": "HCl", "note": "It's over 3 bonds. The potential found a path of this reaction's own at only 13 of 30 random bonds.", "r²SCAN+rVV10": -0.93, "r²SCAN": -0.7, "rev-vdW-DF2": -0.92, "PBE0-D3(BJ)": -0.91}, {"member": "HBr", "note": "It's over 3 bonds. The potential found a path of this reaction's own at only 12 of 30 random bonds.", "r²SCAN+rVV10": -0.68, "r²SCAN": -0.41, "rev-vdW-DF2": -0.67, "PBE0-D3(BJ)": -0.81}], "agreement": {"margin": 0.1, "all methods": {"on_each_member's_sign": {"agree": 4, "disagree": 0, "too_close_to_tell": 2}, "on_each_pair's_order": {"agree": 11, "disagree": 0, "too_close_to_tell": 4}}, "r²SCAN against r²SCAN+rVV10": {"on_each_member's_sign": {"agree": 4, "disagree": 0, "too_close_to_tell": 2}, "on_each_pair's_order": {"agree": 13, "disagree": 0, "too_close_to_tell": 2}, "mean_difference": 0.142, "mean_absolute_difference_as_percent_of_the_mean_size": 21.0, "mean_absolute_difference_in_changes_between_members_as_percent_of_their_mean_size": 18.4}, "rev-vdW-DF2 against r²SCAN+rVV10": {"on_each_member's_sign": {"agree": 4, "disagree": 0, "too_close_to_tell": 2}, "on_each_pair's_order": {"agree": 13, "disagree": 0, "too_close_to_tell": 2}, "mean_difference": 0.05, "mean_absolute_difference_as_percent_of_the_mean_size": 7.4, "mean_absolute_difference_in_changes_between_members_as_percent_of_their_mean_size": 8.9}, "PBE0-D3(BJ) against r²SCAN+rVV10": {"on_each_member's_sign": {"agree": 4, "disagree": 0, "too_close_to_tell": 2}, "on_each_pair's_order": {"agree": 11, "disagree": 0, "too_close_to_tell": 4}, "mean_difference": 0.045, "mean_absolute_difference_as_percent_of_the_mean_size": 13.1, "mean_absolute_difference_in_changes_between_members_as_percent_of_their_mean_size": 20.8}}}]}